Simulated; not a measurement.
{"formula": "Pt2SnSi", "space_group": "Pmmn", "property": "Bader charges", "method": {"name": "r²SCAN, with Bader's analysis of the density", "program": "our DFT code", "known_error": "In our tests on over 100 crystals, our DFT code's and VASP's mean charges of an element differed by 0.01 e in the median, and by about 0.3 e at most, in perchlorates, where our DFT code's match a calculation with all the electrons."}, "notes": ["A Bader charge is not an oxidation state: in a salt it's usually smaller, and in an alloy it also counts how the atoms share the space.", "Our own script averages the atoms' charges, and gives any maximum of the density on a bond between two like atoms of a non-metal or metalloid to those atoms.", "Electrons between the atoms, as in an electride, count as an atom's unless the density has a maximum there.", "The values leave out spin–orbit coupling."], "values": {"mean_charges_e": {"Pt": -1.02, "Sn": 0.84, "Si": 1.19}, "mean_basin_volumes_Å3": {"Pt": 21.1, "Sn": 18.7, "Si": 10.9}}, "structure": {"origin_choice": 2, "cell": {"a": 3.89, "b": 5.409, "c": 6.828}, "sites": [["Pt", "4e", 0.25, 0.0044, 0.2134], ["Sn", "2a", 0.25, 0.25, 0.5809], ["Si", "2b", 0.25, 0.75, 0.9161]], "relaxed_in": "r²SCAN", "starting_structure": "a calculated one from the Alexandria database"}, "ground_state": {"method": "r²SCAN", "program": "our DFT code", "energy_above_hull_meV_per_atom": 32, "magnetic_order": "none"}, "notes_on_the_results": {"notes": ["The remaining notes are on the crystal's structure and ground state.", "The crystal's relaxation began in space group P2_1/m with 8 atoms in the primitive cell, and ended within 0.03 Å of the higher symmetry of space group Pmmn."]}, "run_times": {"this_property": ["Our DFT code, r²SCAN single point with Bader charges (8 atoms, 630 k-points): 14 s on 16 vCPUs (AMD EPYC)."]}}